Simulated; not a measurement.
{"formula": "NaWBr6", "space_group": "C2/c", "property": "effective masses", "method": {"name": "r²SCAN+U+rVV10 without spin–orbit coupling or phonons, as the bare bands' conductivity masses, averaged over each edge's carriers at 300 K", "program": "The DFT code and BoltzTraP2 26.3.1"}, "notes": ["A carrier's mass is the harmonic mean over directions.", "The distance to the next band is the least at one k-point, among the states within 0.1 eV of the edge.", "Spin–orbit coupling on its heavy atoms can change the masses markedly.", "The moments are held in their order, which a real crystal may have lost at 300 K. Another order, even of nearly the same energy, can halve or double a heavy mass.", "Values are capped at 50 mₑ. A heavier mass is only rough, and the interpolation's noise can make it far too light.", "These masses can depend strongly on the U, and with the same U two codes differed by a quarter in one of our tests. Real carriers in such a crystal may hop as small polarons, which are left out.", "Coordinates of k are in the reciprocal axes of the conventional cell.", "The remaining notes are on the crystal's structure and ground state.", "The magnetic orders were compared without spin–orbit coupling, which is strong on W, and can change which is lowest.", "r²SCAN+U+rVV10 can choose the wrong magnetic order, or give one to a crystal that really has none."], "caution": "Some of these results are doubtful; see the notes after them.", "values": {"electron_mass_mₑ": 1.6, "electron_masses_by_direction_mₑ": {"along b": 1.0, "along a": 1.1, "along c": "over 50"}, "electron_density_of_states_mass_mₑ": 2.2, "effective_density_of_conduction_states_at_300_K_per_cm3": 8e+19, "conduction_bottom_at": "Γ", "distance_to_the_next_conduction_band_of_its_spin_eV": 0.18, "hole_mass_mₑ": 3.5, "hole_masses_by_direction_mₑ": {"at 2° from c": 2.2, "along b": 3.0, "at 2° from the normal to the bc plane": 15}, "hole_density_of_states_mass_mₑ": 4.5, "effective_density_of_valence_states_at_300_K_per_cm3": 2.4e+20, "valence_top_at": "zone-boundary point k = (0.5, 0.5, 0)", "distance_to_the_next_valence_band_of_its_spin_eV": 0.1}, "structure": {"cell": {"a": 9.81, "b": 9.601, "c": 10.211, "beta": 89.49}, "sites": [["Na", "4e", 0, 0.5107, 0.25], ["W", "4c", 0.25, 0.25, 0], ["Br", "8f", 0.0172, 0.1827, 0.0673], ["Br", "8f", 0.181, 0.5038, -0.001], ["Br", "8f", 0.1844, 0.2266, 0.7636]], "relaxed_in": "r²SCAN+U+rVV10 (U = 3 eV on W)", "starting_structure": "a calculated one from the Alexandria database"}, "ground_state": {"method": "r²SCAN+U+rVV10", "program": "dft", "energy_above_hull_meV_per_atom": 25, "magnetic_order": "antiferromagnetic"}, "notes_on_the_results": {"notes": ["Electrons, whose edge lies at Γ: 1.00 mₑ along b, 1.11 along a and 100 along c, with a harmonic mean of 1.57. Their density-of-states mass, with all bands and valleys, is 2.16 mₑ. At the edge's own wavevector, the next band of its spin lies 0.28 eV higher. Among the states within 0.1 eV of the edge, that vertical distance falls to about 0.18 eV.", "The remaining notes are on the crystal's structure and ground state.", "The gap in r²SCAN+U+rVV10 may be too narrow, but a U on Mo or W can also open a gap in a crystal that is really a metal."], "on_the_method": {"known_error": "We have no test on magnets or on bands as narrow as its holes', whose masses depend strongly on the functional and the U, and whose real carriers often hop as small polarons."}}, "run_times": {"this_property": ["r²SCAN+U+rVV10 single point with band energies, 5 runs (16 atoms, 96 k-points, spin-polarised): from 56 s (bands at 56 k-points) to 2.3 min (bands at 261 k-points) on 16 vCPUs (Intel Xeon), summing to 7.8 min.", "BoltzTraP2, band interpolation and Boltzmann transport (16 atoms, 16 bands, 574 irreducible k-points): 10 s on 4 vCPUs (AMD EPYC).", "Together these used 2.1 vCPU-hours."]}}